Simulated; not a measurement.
{"formula": "Rb3Fe2Cl9", "space_group": "P-3m1", "property": "altermagnetism and spin splitting", "method": {"name": "r²SCAN+U+rVV10 (U = 2.5 eV on Fe)", "program": "dft", "known_error": "Its classing of a given order agreed with a second analysis for all 137 antiferromagnets in our tests, so it is as sure as the calculated order and structure."}, "notes": ["The remaining notes are on the crystal's structure and ground state.", "In our tests on five chlorides and bromides, the gap in r²SCAN with a U was up to 1.5 eV too narrow.", "r²SCAN+U+rVV10 can choose the wrong magnetic order, or give one to a crystal that really has none."], "values": {"is_altermagnet": false, "largest_spin_moment_within_a_sphere_μB": 3.97}, "structure": {"cell": {"a": 6.925, "c": 8.572}, "sites": [["Rb", "1a", 0, 0, 0], ["Rb", "2d", "1/3", "2/3", 0.3412], ["Fe", "2d", "1/3", "2/3", 0.8162], ["Cl", "3e", 0.5, 0, 0], ["Cl", "6i", 0.1707, 0.8293, 0.678]], "relaxed_in": "r²SCAN+U+rVV10 (U = 2.5 eV on Fe)", "starting_structure": "a calculated one from the Alexandria database"}, "ground_state": {"method": "r²SCAN+U+rVV10", "program": "dft", "energy_above_hull_meV_per_atom": 0, "magnetic_order": "antiferromagnetic"}, "notes_on_the_results": {"notes": ["In the calculated order, spins are opposed in all of the Fe–Fe pairs at 5.09 Å and in all at 6.74 Å. The real crystal's pattern can be another.", "It isn't an altermagnet, since an inversion takes one spin's atoms to the other's, which makes the two spins' bands the same at every k-point. None of the orders that were searched is one."]}}